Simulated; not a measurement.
{"formula": "CsBa2SnS4Cl", "space_group": "P2_1/c", "property": "the gap in a hybrid that is tuned to an exact condition in this crystal", "method": {"name": "an optimally tuned hybrid, starting from the crystal as relaxed in r²SCAN+rVV10", "program": "Our DFT code; Quantum ESPRESSO 7.5 and the patched development version 8.0dev_s227 for the tuning; Wannier90 4.0.3", "run_in": "an optimally tuned hybrid with spin–orbit coupling", "in_general": "It is a PBE-based variant of Wing et al.'s hybrid (arXiv:2012.03278). Exact exchange has a share 1/ε∞ at long range. At short range it is tuned until removing an electron from a valence Wannier function costs its level's depth. Elements beyond Ni bring spin–orbit coupling. On 16 simple solids' measured cells, ours missed measured gaps by 0.13 eV on average, 0.4 at worst, allowing for omitted zero-point motion. Quantum ESPRESSO gives the energies, Wannier90 the function, pydefect the images' term and our DFT code the bands. Our own scripts find the share and the function's level and spread, and take spin–orbit coupling and off-mesh edges from a simpler hybrid.", "caveats": ["With r²SCAN's permittivity in place of a hybrid's, this version's gaps lay 0.1 eV under the published method's on average in 16 solids, and 0.3 eV under at most."]}, "notes": ["The crystal as relaxed in r²SCAN+rVV10 was calculated, with no atom moved, in a hybrid based on PBE whose share of exact exchange changes smoothly with the distance between electrons, from one value to another, and is half-way at 1.3 Å. That distance, set by a range parameter of 0.2 per bohr, is held fixed. Quantum ESPRESSO and Wannier90 tuned the share, and our DFT code gave the bands.", "The share at short range was tuned on a Wannier function of the topmost isolated valence bands (8 per formula unit), the one whose mean level was highest in a first trial. Its centre is at S, and its spread is 4.15 Å²."], "values": {"band_gap_by_the_optimally_tuned_hybrid_in_eV": 4.64, "excess_of_the_least_direct_gap_over_the_band_gap_by_the_optimally_tuned_hybrid_in_eV": 0, "tuned_share_of_exact_exchange_at_short_range_in_%": 33.2, "spread_of_the_Wannier_function_that_it's_tuned_on_in_Å²": 4.15}, "structure": {"cell": {"a": 9.986, "b": 8.824, "c": 12.534, "beta": 90.74}, "sites": [["Cs", "4e", 0.0214, 0.0844, 0.328], ["Ba", "4e", 0.2473, 0.6032, 0.4769], ["Ba", "4e", 0.4798, 0.0936, 0.3219], ["Sn", "4e", 0.2576, 0.1883, 0.5995], ["S", "4e", 0.06, 0.1746, 0.0582], ["S", "4e", 0.2809, 0.1279, 0.7852], ["S", "4e", 0.2828, 0.5387, 0.9991], ["S", "4e", 0.4466, 0.1585, 0.0619], ["Cl", "4e", 0.2832, 0.6713, 0.7262]], "relaxed_in": "r²SCAN+rVV10", "starting_structure": "a measured one from the Crystallography Open Database"}, "notes_on_the_results": {"notes": ["At long range the share is 24.0%, the inverse of the electronic permittivity, which by perturbation theory in r²SCAN is 4.16, the mean of the principal values 4.07, 4.20 and 4.21.", "In exact theory, taking an electron out of the highest filled level costs just that level's depth. A solid's bands are too spread out to show whether a hybrid obeys this, so it is asked of the function. In a cell of 72 atoms, with 0.38 eV added for the hole's periodic images, taking the electron out cost 0.06 eV more than the depth at a share of 30%, and 0.01 eV less than the depth at a share of 34%. A straight line through those gives the tuned share, 33.2%. An error of a tenth in the images' term would move that by 2.2 points.", "Band gap in the tuned hybrid, with spin–orbit coupling: 4.64 eV, direct, at Γ. Without the coupling the band gap is 4.68 eV."]}, "run_times": {"this_calculation": ["Our DFT code, r²SCAN DFPT permittivity and Born charges with their ground state (36 atoms, 12 k-points, further k-points of its own for the field's response): 72 s on 16 vCPUs (Intel Xeon).", "pydefect, image-charge correction: 3 s on 4 vCPUs (AMD EPYC).", "Our DFT code, PBE-based global hybrid single point with band energies (36 atoms, 4 k-points, bands at 7 k-points): 5.0 min on 32 vCPUs (AMD EPYC).", "Our DFT code, range-separated hybrid single point (36 atoms, 4 k-points): 1.9 min on 32 vCPUs (AMD EPYC).", "Our DFT code, r²SCAN+SOC single point with band energies (36 atoms, 8 k-points, with a search for the band edges over many further k-points): 1.8 min on 16 vCPUs (Intel Xeon).", "Our DFT code, PBE-based global hybrid+SOC single point with band energies (36 atoms, 4 k-points, bands at 1 k-point): 32 min on 32 vCPUs (AMD EPYC)."]}}